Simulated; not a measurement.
{"formula": "Sn(SH)I", "space_group": "C2/m", "property": "refractive index and optical absorption", "method": {"name": "r²SCAN+rVV10 by independent particles, moved to HSE06's gap, without excitons, local fields, phonons or spin–orbit coupling", "program": "dft", "known_error": "In our tests on 54 crystals with direct gaps over 1.2 eV, it missed the refractive index measured below the gap by 3% on average, while Abbe numbers were about a quarter too high, and absorption near the edge was often only half the measured."}, "notes": ["Local fields would lower the index and the absorption most for light polarised perpendicular to its chains. If p, d or f levels of I form a band edge, spin–orbit coupling mixes them, which can brighten a weak or forbidden transition, though not one that parity forbids, and can shrink the spread between polarisations.", "The onsets share the error of HSE06's gap. In our tests on 150 semiconductors to which it gave 1 to 4 eV, HSE06 missed the measured gap by 0.3 eV on average, and was up to about 1 eV too narrow in ionic ones.", "Coordinates of k are in the reciprocal axes of the conventional cell.", "The remaining notes are on the crystal's structure and ground state.", "The gap in r²SCAN+rVV10 is typically 20 to 30% too narrow, by our tests."], "caution": "Some of these results are doubtful; see the notes after them.", "values": {"refractive_index_at_long_wavelengths": 2.63, "electronic_permittivity": 6.91, "refractive_index_at_589_nm": 2.93, "refractive_index_at_589_nm_by_polarisation": {"nearly perpendicular to the ab plane": 2.79, "along b": 2.89, "at 6° from a": 3.11}, "birefringence_at_long_wavelengths": 0.195, "birefringence_at_589_nm": 0.316, "abbe_number": null, "onset_of_direct_absorption_at_1_per_μm_eV": 2.33, "onset_above_band_gap_eV": 0.26, "onset_of_direct_absorption_at_10_per_μm_eV": 3.14, "direct_absorption_at_589_nm_per_μm": 0, "efficiency_of_an_ideal_solar_cell_0.5_μm_thick_by_direct_absorption_percent": 14.3}, "structure": {"cell": {"a": 12.116, "b": 4.294, "c": 8.982, "beta": 119.62}, "sites": [["Sn", "4i", 0.1964, 0, 0.2091], ["H", "4i", 0.0872, 0, 0.6175], ["S", "4i", 0.1824, 0, 0.5807], ["I", "4i", 0.4176, 0, 0.1458]], "relaxed_in": "r²SCAN+rVV10", "starting_structure": "a calculated one, made by putting other elements into a structure from the Materials Project or the Crystallography Open Database and relaxing it with the learned potential PET-OMat"}, "ground_state": {"method": "r²SCAN+rVV10", "program": "dft", "energy_above_hull_meV_per_atom": 33, "magnetic_order": "none"}, "notes_on_the_results": {"notes": ["Every transition is moved up by 0.36 eV, which makes the least direct gap 2.13 eV, as in HSE06. The band gap in HSE06 is 2.06 eV, and without phonons nothing is absorbed between the two.", "The transition across r²SCAN+rVV10's least direct gap, at the zone-boundary point k = (1, 0, 0), is forbidden or nearly so: its Kane energy 2|p|²/m is under 0.01 eV. The first transition at that point whose mean Kane energy is 1 eV or more lies 0.21 eV higher.", "Some polarisation reaches 1 per μm at 2.30 eV, and at 2.94 eV all of them do, a spread of 0.64 eV. The first polarisation lies at 18° from a and the last along b, 90° apart.", "Up to 9 eV, the mean ε₂, smoothed by 0.1 eV, has a peak of 13 at 4.9 eV.", "The mean index rises by 0.2658 from 656 to 486 nm, for an Abbe number of 7.3, which doesn't count, since the crystal absorbs at or near those wavelengths.", "Sunlight (AM1.5G) offers 13.2 mA/cm² above the band gap of 2.06 eV, of which a film 500 nm thick on a mirror, with no reflection at its front, absorbs 8.9 by direct transitions. With only the radiative loss of a perfect absorber with that gap, a film's efficiency would be 14.3%.", "Spin–orbit coupling, which is left out, narrows the least direct gap by 0.11 eV, and may move the onsets by as much. The absorption at 589 nm could then be much stronger."]}, "run_times": {"this_property": ["HSE06 single point with band energies (8 atoms, 60 k-points, bands at 4 k-points): 19 s on 16 vCPUs (Intel Xeon).", "r²SCAN+rVV10 single point with independent-particle optics (8 atoms, 108 k-points, 76 bands, k·p interpolation between the k-points): 68 s on 4 vCPUs (Intel Xeon).", "r²SCAN+rVV10 single point with independent-particle optics (8 atoms, 108 k-points, 1 k-point for the optics, 15 empty bands): 40 s on 4 vCPUs (Intel Xeon).", "Together these used 12 vCPU-minutes."]}}